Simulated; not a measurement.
{"formula": "CuZrTiO5", "space_group": "P2_12_12_1", "property": "lattice thermal conductivity", "of": {"temperature_K": 600}, "method": {"name": "the phonons' Boltzmann equation with three-phonon, four-phonon and isotope scattering but none by spins, and wave-like tunnelling between branches, on forces from r²SCAN", "program": "The DFT code, phono3py 4.13 and FourPhonon 1.3, with our own scripts for the force constants", "known_error": "In our test of r²SCAN near 300 K on 7 crystals with such strongly damped phonons, it was typically a factor of 1.4 from the measured value, and mostly too low. None of those was a metal or a magnet, or held hydrogen."}, "notes": ["The conductivity is a mean over directions, for the perfect lattice as it is at 0 K, whether or not that survives to this temperature.", "The force constants were fitted to the forces in 70 randomly displaced supercells, with Born charges found by perturbation theory with PBEsol+U, on the crystal as relaxed in that, with a U of 7 eV on Cu.", "The forces are those of the antiferromagnetic state that was calculated, at 0 K. Heat that the spins carry is left out, and so is their scattering of phonons. That scattering would lower the lattice's part, above all where the spins are disordered. In our test at 300 K, MnF₂, MnO and MnTe, and NiO and Fe₂O₃ with a U, came out at 0.7 to 1.4 times their measured conductivities, but Cr₂O₃ at 3.4 times.", "The strongest bonds set the cubic forces' share, which says little of a loosely held atom.", "The carriers' medians are weighted by the heat that each mode carries, and that of the free path needn't be the product of the other two. These medians follow whichever modes still carry the heat, so more scattering can raise them.", "Branches are counted from the lowest at each wavevector.", "The phonons' mesh has 165 wavevectors, and a listed mode's share of the heat is that of all its equivalent wavevectors together. The modes nearest Γ also stand for the longer waves that the mesh misses, so their shares, and those of the lowest frequencies, depend on the mesh.", "Tunnelling between branches is in the conductivity, and is left out of the shares of the heat and of the medians.", "The heat capacity and the diffusivity too are the vibrations' alone.", "Wavevectors q are in the reciprocal axes of the conventional cell.", "The remaining notes are on the crystal's structure and ground state.", "r²SCAN can choose the wrong magnetic order, or give one to a crystal that really has none."], "caution": "Some of these results are doubtful; see the notes after them.", "structure": {"cell": {"a": 3.591, "b": 6.725, "c": 14.679}, "sites": [["Cu", "4a", 0.0011, 0.0911, 0.2544], ["Zr", "4a", 0.0859, 0.1691, 0.9037], ["Ti", "4a", 0.1048, 0.6509, 0.9249], ["O", "4a", 0.0803, 0.3363, 0.1899], ["O", "4a", 0.0904, 0.3835, 0.016], ["O", "4a", 0.1047, 0.8488, 0.0376], ["O", "4a", 0.1152, 0.447, 0.8401], ["O", "4a", 0.1188, 0.8714, 0.851]], "relaxed_in": "r²SCAN", "starting_structure": "a measured one from the Crystallography Open Database"}, "values": {"conductivity_W_per_m_K": 2.4, "conductivity_by_axis_W_per_m_K": {"a": 2.6, "b": 2.5, "c": 1.9}, "isotopically_pure_conductivity_W_per_m_K": 2.4, "conductivity_in_100_nm_grains_W_per_m_K": 2.1, "conductivity_by_axis_within_one_100_nm_grain_W_per_m_K": {"a": 2.4, "b": 2.2, "c": 1.8}, "frequency_below_which_heat_is_carried_in_100_nm_grains_cm-1": {"50%": 76, "90%": 455}, "percent_of_heat_by_the_lowest_three_branches_in_100_nm_grains": 47, "lattice_thermal_diffusivity_mm2_per_s": 0.68, "isochoric_heat_capacity_MJ_per_m3_K": 3.46, "heat_carriers": {"median_free_path_nm": 8.8, "median_speed_km_per_s": 3.2, "median_lifetime_ps": 2.8, "percent_of_heat_capacity_that_carries_half_the_heat": 0.55}, "frequency_below_which_heat_is_carried_cm-1": {"50%": 65, "90%": 387}, "percent_of_heat_by_frequency_cm-1": {"0 to 100": 71, "100 to 200": 11, "200 to 300": 5, "300 to 400": 3, "400 to 500": 3, "500 to 600": 2, "600 to 700": 2, "over 700": 3}, "percent_of_heat_by_branch": {"1": 17, "2": 31, "3": 6, "4": 9, "5": 6, "6": 3, "7 to 96": 29}, "modes_that_carry_the_most_heat": [{"branch": 2, "at": "q = (0, 1/5, 0)", "equivalent_wavevectors": 2, "frequency_cm-1": 42, "speed_km_per_s": 4.0, "lifetime_ps": 21, "percent_of_heat": 8.3}, {"branch": 2, "at": "q = (1/11, 0, 0)", "equivalent_wavevectors": 2, "frequency_cm-1": 34, "speed_km_per_s": 3.7, "lifetime_ps": 20, "percent_of_heat": 5.6}, {"branch": 2, "at": "q = (0, 1/5, 1/3)", "equivalent_wavevectors": 4, "frequency_cm-1": 48, "speed_km_per_s": 3.6, "lifetime_ps": 9.3, "percent_of_heat": 4.6}, {"branch": 2, "at": "q = (0, 0, 1/3)", "equivalent_wavevectors": 2, "frequency_cm-1": 26, "speed_km_per_s": 3.3, "lifetime_ps": 17, "percent_of_heat": 3.5}, {"branch": 1, "at": "q = (0, 1/5, 1/3)", "equivalent_wavevectors": 4, "frequency_cm-1": 44, "speed_km_per_s": 3.6, "lifetime_ps": 6.1, "percent_of_heat": 3.1}, {"branch": 1, "at": "q = (1/11, 0, 0)", "equivalent_wavevectors": 2, "frequency_cm-1": 30, "speed_km_per_s": 3.6, "lifetime_ps": 12, "percent_of_heat": 3.1}, {"branch": 4, "at": "q = (1/11, 0, 0)", "equivalent_wavevectors": 2, "frequency_cm-1": 60, "speed_km_per_s": 5.8, "lifetime_ps": 3.8, "percent_of_heat": 2.5}, {"branch": 2, "at": "q = (1/11, 1/5, 1/3)", "equivalent_wavevectors": 8, "frequency_cm-1": 53, "speed_km_per_s": 3.3, "lifetime_ps": 3.4, "percent_of_heat": 2.5}], "heat_capacity_weighted_anharmonic_linewidth_percent_of_frequency": 6.8, "cubic_forces_at_classical_thermal_displacements_percent_of_harmonic": 21, "four_phonon_percent_of_heat_carrying_phonons_scattering": 11, "tunnelling_percent_of_conductivity": 47}, "ground_state": {"method": "r²SCAN", "program": "dft", "energy_above_hull_meV_per_atom": 28, "magnetic_order": "antiferromagnetic"}, "notes_on_the_results": {"notes": ["The conductivity would be 6% higher without four-phonon scattering, and unchanged in the relaxation-time approximation.", "Our own correction for the longest sound waves, which phono3py's mesh samples poorly, gives 10% of the conductivity.", "The grains' walls are taken to scatter every phonon. The conductivity in grains includes 1.1 W/(m K) of tunnelling, which was calculated again with the walls' scattering added to the modes' widths. The values by axis within one grain include tunnelling.", "Tunnelling isn't calculated again for the mean values without four-phonon scattering and with one isotope of each element, but is held at 1.1 W/(m K).", "By the fitted force constants, the lowest optical mode at Γ is 51 cm⁻¹, moving the atoms mostly along b, with 36% of its kinetic energy on Zr, 28% on Cu, 21% on O and 15% on Ti; and the lowest mode of the waves that double the cell, at q = (0, 0, 1/2), is 30 cm⁻¹, moving the atoms mostly along b, with 34% of its kinetic energy on Zr, 27% on O, 23% on Cu and 16% on Ti. Under 40 cm⁻¹ the fit can be off by tens of cm⁻¹, and can hide a weak instability. A mode can be low because its atoms are heavy, so these shares needn't show which atom is held most loosely.", "At 600 K its phonons are strongly damped. Heat then also shifts their frequencies, which is left out, and can change the value by a third or more.", "A separate calculation of its harmonic spectrum, by frozen waves, found no imaginary mode at its own wavevectors.", "The remaining notes are on the crystal's structure and ground state.", "Without a U, the gap in r²SCAN of a compound with moments on an open d shell can be several times too narrow."]}, "run_times": {"this_property": ["Drawing of randomly displaced supercells: 3 s on 4 vCPUs (AMD EPYC).", "r²SCAN single point, 74 runs (spin-polarised): from 29 s (96 atoms, 5 k-points) to 4.5 min (160 atoms, 16 k-points) on 16 vCPUs (AMD EPYC), summing to 1.8 h.", "PBEsol+U single point, 2 runs (32 atoms, 30 k-points, spin-polarised): 41 to 61 s each on 4 vCPUs (AMD EPYC).", "PBEsol+U single point (32 atoms, 112 k-points, spin-polarised): 51 s on 16 vCPUs (AMD EPYC).", "PBEsol+U search for the lowest filling of the orbitals (32 atoms, 8 k-points, spin-polarised, light settings): 45 s on 4 vCPUs (AMD EPYC).", "PBEsol+U relaxation (32 atoms, 30 k-points, spin-polarised, 6 steps): 39 s on 16 vCPUs (AMD EPYC).", "PBEsol+U single point with band energies, 3 runs (32 atoms, 112 k-points, spin-polarised): from 56 s (bands at 30 k-points) to 81 s (bands at 55 k-points) on 16 vCPUs (AMD EPYC), summing to 3.5 min.", "PBEsol+U DFPT permittivity and Born charges with their ground state (32 atoms, 40 k-points, further k-points of its own for the field's response, spin-polarised): 1.8 min on 16 vCPUs (AMD EPYC).", "phono3py and FourPhonon, phonon Boltzmann transport with three-phonon scattering and randomly sampled four-phonon processes, after a fit of force constants to given forces (32 atoms, 165 three-phonon q-points): 13 min on 16 vCPUs (AMD EPYC).", "Together these used 35 vCPU-hours."]}}